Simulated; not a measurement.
{"step": "Al(CH3)3* → Al(CH3)2* + CH3*", "face": "Ni₂Al₃(10-11)", "about": "Part of a network of reactions for the thermal atomic layer deposition of Ni2Al3 on itself. The slab was cut from the crystal at rev-vdW-DF2's lattice (a = 4.023, c = 4.895 Å), and is 8.5 Å thick, with its lowest 56% of atoms held and Al outermost. In rev-vdW-DF2 it had the lowest surface energy of 27 endings of 9 low-index faces that aren't polar, each in its smallest cell, at chemical potentials midway between those of the film's equilibria with its two neighbouring solids. In rev-vdW-DF2's tests of this slab with Cl, CO and an adatom, a finer k-mesh than the energies' moved an energy of adsorption by up to 0.01 eV (0.9%), a wider cell (where the site was the same) by 0.01 eV (0.9%), and more held layers by 0.04 eV (2.9%), where the percentages are of those energies' mean size.", "method": "Plane-wave PAW DFT in our DFT code. rev-vdW-DF2 made the structures and vibrations, from starts that learned potentials proposed, and r²SCAN+rVV10, optB88-vdW and RPBE are single points on those structures. optB88-vdW is close kin to rev-vdW-DF2, so their agreement shows little, and RPBE has no dispersion, so it binds large fragments too weakly. A star marks what is adsorbed. Each fragment is alone in its cell on a clean face, where a film that grows is crowded and rough. Energies are electronic, with no zero-point energy unless they say so. The slab is Al60Ni30, with its lowest 50 atoms held, in a cell of 1.21 nm² by 27.5 Å, with a dipole correction. Its k-mesh is 2×2 shifted for structures and 3×3 for energies, which are extrapolated from a Gaussian smearing of 0.2 eV. Each energy had a search for lower electronic states. rev-vdW-DF2's also tested for a magnet, and the other methods have spin only where it found one. Wavenumbers are with the slab held still, so by the reduced mass the stretch of a bond to one of its atoms is too low, by up to about half where that atom is much the lighter. Reactants and products are each at their lowest found, and apart, from runs that aren't among those timed here. For a metal complex that any cycle doses, a whole silane, H2, O2, O3 and N2O, that is only among the forms in which it lands from the gas. Free molecules and solids were relaxed in rev-vdW-DF2 too, in cells and meshes of their own, and each method has one cutoff for them and the slab. Atoms count as bonded within 1.22 times the sum of their covalent radii plus 0.1 Å, and hollows of different stacking aren't told apart.", "search": "The learned potential PET-MAD began 18 scans and 40 guesses with the bonds half made, and refined the lowest, which it also tried at 24 other places. Another learned potential climbed from 32 copies of the lowest tops. DFT tried 4 of the lowest paths, and a lower one may exist. Moves between sites and conformers are taken to be faster than the step. One calculator jumped between all these structures, which is the likely cause of any warning on its trajectory's energy.", "known_errors": ["Against 15 barriers of small molecules on Ru, Rh, Ir and NiAl, derived from measurements (three are those of functionals that match molecular beams, one of them RPBE), the mean absolute error was 0.41 eV (46% of the mean size) in rev-vdW-DF2, 0.50 (55%) in r²SCAN+rVV10, 0.35 (39%) in optB88-vdW and 0.16 (18%) in RPBE. On average rev-vdW-DF2 put the 7 from the gas 0.56 eV (77%) too low, the 5 splittings on the surface 0.29 eV (31%) too low and the 3 recombinations 0.28 eV (22%) too high. In rev-vdW-DF2, 29 differences between them of over 0.2 eV (0.87 on average) were 58% off, and 86% had the right sign. So rev-vdW-DF2 missed our pass mark (0.2 eV and 25%, with differences under 50% off and 85% right in sign). RPBE met it. Trends between faces are barely tested. No measured case had a halogen, a precursor or a large ligand, or was on Mo or a silicide.", "In all 26 whole reactions that were checked against tabulated enthalpies (of metal halides, carbonyls and RuO₄), all four methods put the way from the gaseous precursor to the film too far uphill, by a mean 1.6 to 1.9 eV a molecule (47% to 57% of the mean size). Their spread doesn't show this error, and how it's shared among the steps is unknown.", "A random 162 steps were searched again on PET-MAD alone, about three times as hard and from another seed. In rev-vdW-DF2 its top was over 0.1 eV lower (about 14% of a typical barrier) in 24, and that much higher in 11. Only 10 of the lower ones were converged saddles that lead to the products, and those were at most 0.5 eV lower.", "As a test of the program alone, VASP made r²SCAN+rVV10 single points on the same structures for 1099 steps of smaller fragments without spin. Its barriers differed from our DFT code's by a mean 0.004 eV (0.6% of their mean size), and by at most 0.03."], "outcome": "The top is a saddle that was converged on DFT's forces, with a negative curvature along its mode. DFT relaxations from its two sides gave the structures before and after it. Those could stop at 0.05 eV/Å, so either may be a shelf and no true minimum.", "top_above_the_reactants_eV": {"rev-vdW-DF2": 0.0, "r²SCAN+rVV10": 0.02, "optB88-vdW": -0.01, "RPBE": -0.01, "range": "0.03 eV, of values near zero (0.03 eV without RPBE)"}, "top_above_the_free_molecule_eV": {"rev-vdW-DF2": -1.17, "r²SCAN+rVV10": -1.29, "optB88-vdW": -1.19, "RPBE": -0.39, "range": "0.90 eV, 89% of their mean size (0.12 eV without RPBE)", "signs": "agree"}, "reaction_energy_eV": {"rev-vdW-DF2": -0.58, "r²SCAN+rVV10": -0.64, "optB88-vdW": -0.58, "RPBE": -0.65, "range": "0.07 eV, 11% of their mean size (0.06 eV without RPBE)", "signs": "agree"}, "rates": {"about": "By transition-state theory, at kT/h over the highest in free energy of the top and the two sides, with no tunnelling, diffusion or count of equivalent paths. Where two fragments meet, a constant is per site, and is to be multiplied by both coverages. The adsorbate's atoms vibrate harmonically on a rigid slab, with imaginary modes and those under 50 cm⁻¹ raised to that, which understates the entropy of what is loosely bound.", "°C": [200, 300, 400], "forward": {"rev-vdW-DF2_zero_point_change_to_the_top_eV": -0.01, "rev-vdW-DF2_prefactor_over_the_top_at_300_°C_per_s": "4.3e+12", "log10_rate_constant_per_s": {"rev-vdW-DF2": [12.8, 12.8, 12.7], "r²SCAN+rVV10": [12.5, 12.5, 12.5], "optB88-vdW": [12.8, 12.8, 12.8], "RPBE": [12.9, 12.8, 12.8], "range": [0.4, 0.3, 0.3], "range_without_RPBE": [0.3, 0.3, 0.3]}}, "backward": {"rev-vdW-DF2_zero_point_change_to_the_top_eV": 0.0, "rev-vdW-DF2_prefactor_over_the_top_at_300_°C_per_s": "2.6e+12", "log10_rate_constant_per_s": {"rev-vdW-DF2": [6.3, 7.4, 8.2], "r²SCAN+rVV10": [5.4, 6.6, 7.5], "optB88-vdW": [6.4, 7.5, 8.2], "RPBE": [5.6, 6.8, 7.6], "range": [1.0, 0.9, 0.7], "range_without_RPBE": [1.0, 0.9, 0.7]}}, "from_the_gas": {"about": "Of an ideal gas that is trapped at every collision, and then either leaves or takes this step, on 15 sites a nm².", "collisions_per_site_and_s_at_10_Pa": [9500.0, 8600.0, 8000.0], "log10_chance_per_collision": {"rev-vdW-DF2": [0.0, 0.0, 0.0], "r²SCAN+rVV10": [0.0, 0.0, 0.0], "optB88-vdW": [0.0, 0.0, 0.0], "RPBE": [-1.4, -2.0, -2.3], "range": [1.4, 2.0, 2.3], "range_without_RPBE": [0.0, 0.0, 0.0]}}}, "in_rev-vdW-DF2": {"apart": {"Al(CH3)3*": "Al to 4 Al; C to 1 Al", "Al(CH3)2*": "Al to 4 Al; C to 1 Al", "CH3*": "C to 1 Al"}, "along_the_path": {"before": {"eV_against_the_top_on_the_structures_mesh": -0.01, "parting_Al1–C2_Å": 2.26, "bonded": "Al to 4 Al; C to 1 Al"}, "top": {"eV_against_the_top_on_the_structures_mesh": 0.0, "parting_Al1–C2_Å": 2.43, "bonded": "Al to 4 Al; C to 1 Al"}, "after": {"eV_against_the_top_on_the_structures_mesh": -0.14, "parting_Al1–C2_Å": 3.33, "bonded": "Al to 3 Al; C to 1 Al"}}, "at_the_top": {"bonds_to_the_slab_Å": {"Al1–Al(s)": [2.81, 2.85, 2.98, 3.01], "C2–Al(s)": [2.1]}, "own_bonds_Å": {"Al1–C2": 2.43, "Al1–C6": 2.0, "Al1–C10": 1.99}, "bader_charge_e": -0.59, "bader_charges_e": {"Al1": 1.69, "C2": -0.83, "C6": -0.7, "C10": -0.69}, "work_function_eV": {"clean": 3.87, "with_it": 3.94}, "largest_move_of_a_slab_atom_Å": 0.41, "wavenumbers_cm-1": "46 50 82 83 100 112 127 135 159 190 195 225 388 531 549 566 605 614 651 661 685 1160 1165 1190 1374 1387 1391 1393 1395 1410 2897 2905 2905 2942 2981 2984 2991 2994 3005", "structure_Å": "Al1 0.00 0.00 2.23; C2 1.16 2.14 2.34; H3 2.11 2.70 2.27; H4 0.38 2.83 2.66; H5 1.37 1.45 3.19; C6 1.30 -1.12 3.25; H7 1.02 -2.19 3.20; H8 1.26 -0.82 4.31; H9 2.34 -1.04 2.92; C10 -1.54 0.71 3.27; H11 -2.08 1.55 2.82; H12 -2.28 -0.10 3.44; H13 -1.18 1.04 4.26; Al(s) 1.64 -0.89 -0.09; Al(s) -1.61 1.04 -0.09; Al(s) 1.04 1.80 0.28; Al(s) -0.98 -1.58 0.12"}}, "doubts": ["Some of these results are doubtful; see the notes after them."], "notes_on_the_results": {"doubts": ["On a rigid slab the saddle has no imaginary mode, so its lowest one is left out of the rates."]}, "run_times": ["a search for a fragment's poses with the learned potential PET-MAD (103 atoms): 1,304 s on 16 vCPUs (AMD EPYC).", "a search for a step's saddles with the learned potential PET-MAD (103 atoms): 1,398 s on 16 vCPUs (Intel Xeon).", "rev-vdW-DF2 search for a saddle and its ends in our DFT code, with the learned potential PET-MAD choosing the steps, 2 runs (103 atoms): 388 to 802 s each on 16 vCPUs (Intel Xeon).", "rev-vdW-DF2 relaxation of a slab in our DFT code (90 atoms): 31 s on 16 vCPUs (AMD EPYC).", "rev-vdW-DF2 single point on a slab in our DFT code, with a search for lower electronic states, 3 runs (90 to 103 atoms): 22 to 587 s each on 16 vCPUs (AMD EPYC, Intel Xeon).", "r²SCAN+rVV10 single point on a slab in our DFT code, with a search for lower electronic states, 2 runs (90 to 103 atoms): 184 to 209 s each on 16 vCPUs (AMD EPYC, Intel Xeon).", "optB88-vdW single point on a slab in our DFT code, with a search for lower electronic states, 2 runs (90 to 103 atoms): 102 to 123 s each on 16 vCPUs (Intel Xeon).", "RPBE single point on a slab in our DFT code, with a search for lower electronic states, 2 runs (90 to 103 atoms): 56 to 205 s each on 16 vCPUs (Intel Xeon).", "searches for saddles and their ends with a learned potential, and not DFT (103 atoms): 18 s on one shared H100.", "rev-vdW-DF2 force constants of an adsorbate by finite differences in our DFT code, 3 runs (103 atoms): 482 to 616 s each on 16 vCPUs (AMD EPYC, Intel Xeon)."]}